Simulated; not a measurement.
{"formula": "C10H12F4I2N2O2", "space_group": "P2_1/c", "property": "relaxed structure and formation energy", "method": {"name": "r²SCAN+rVV10", "program": "dft", "known_error": "On molecular and organic crystals with hydrogen in our tests, none with a Hubbard U, it put 14 formation energies 0.1 eV per atom below their measured enthalpies, and made volumes 5% too small, on average. Its competing phases and elements may have used any of our builds. Put on one zero, their energies agreed within 0.13 meV per atom in nine of ten, but about one magnetic run in fifty ended in another state."}, "notes": ["A learned potential took the relaxation's first steps, and DFT finished it. No distortion of lower symmetry was looked for, except any that an order of spins or orbitals brings, so the crystal may be unstable against one.", "The values with spin–orbit coupling rest on a further run, with no atom moved. All the others leave it out.", "The hull is built from a list of measured and predicted phases of these elements, in the same method. Most of those were relaxed by a learned potential and then loosely by DFT, which in a few left the potential's cell as it was.", "The formation energy leaves out zero-point energy, which matters with so much hydrogen.", "The cohesive energy is relative to free atoms, and not to free molecules.", "An organic compound can lie far above the hull and still keep, since its bonds change only over high barriers.", "The groups are judged by their atoms' distances, and leave out bonds to metals.", "A label such as C1 counts that element's sites, in the structure's order.", "The formation energy is relative to graphite, H₂ molecules, O₂ molecules, N₂ molecules, solid I₂ and F₂ molecules.", "Our list of phases has no other structure of this formula, so none was compared.", "In a crystal of molecules, the gap in r²SCAN+rVV10 was typically 35 to 45% narrower than by G₀W₀ in our tests."], "structure": {"cell": {"a": 8.549, "b": 11.794, "c": 8.153, "beta": 117.58}, "sites": [["C", "4e", 0.0651, 0.0096, 0.461], ["C", "4e", 0.2555, 0.5222, 0.6454], ["C", "4e", 0.3065, 0.7081, 0.405], ["C", "4e", 0.3786, 0.5158, 0.5644], ["C", "4e", 0.4019, 0.5987, 0.4581], ["H", "4e", 0.1706, 0.0526, 0.1059], ["H", "4e", 0.1749, 0.5982, 0.6032], ["H", "4e", 0.1929, 0.7088, 0.431], ["H", "4e", 0.2635, 0.7239, 0.2588], ["H", "4e", 0.3306, 0.5201, 0.7964], ["H", "4e", 0.3949, 0.7228, -0.0167], ["O", "4e", 0.454, 0.1583, 0.2049], ["N", "4e", 0.4762, 0.0816, 0.1042], ["I", "4e", 0.2184, 0.1661, 0.5598], ["F", "4e", 0.0252, 0.5109, 0.2255], ["F", "4e", 0.1785, 0.5784, 0.0104]], "relaxed_in": "r²SCAN+rVV10", "before_relaxation": {"source": "a measured one from the Crystallography Open Database", "space_group": "P2_1/c", "cell": {"a": 8.628, "b": 12.005, "c": 8.347, "beta": 118.08}, "sites": [["C", "4e", 0.066, 0.0082, 0.4644], ["C", "4e", 0.2614, 0.5211, 0.6456], ["C", "4e", 0.3157, 0.7084, 0.4244], ["C", "4e", 0.3817, 0.5146, 0.5647], ["C", "4e", 0.4079, 0.5987, 0.4673], ["H", "4e", 0.1807, 0.0425, 0.1044], ["H", "4e", 0.1939, 0.5905, 0.6077], ["H", "4e", 0.214, 0.7042, 0.4468], ["H", "4e", 0.2759, 0.7268, 0.2966], ["H", "4e", 0.3301, 0.5195, 0.7784], ["H", "4e", 0.3964, 0.7338, 0.0018], ["O", "4e", 0.4479, 0.1615, 0.1876], ["N", "4e", 0.4733, 0.0828, 0.0946], ["I", "4e", 0.2145, 0.1613, 0.5529], ["F", "4e", 0.0218, 0.5043, 0.2182], ["F", "4e", 0.1788, 0.5789, 0.0208]]}}, "values": {"formation_energy_eV_per_atom": -0.363, "energy_above_hull_meV_per_atom": 398, "cohesive_energy_eV_per_atom": 4.33, "band_gap_eV": 2.54, "gap_is_direct": true, "least_direct_gap_eV": 2.54, "density_g_per_cm3": 2.38, "volume_Å3_per_atom": 11.39, "magnetic_order": "none", "formation_energy_with_spin_orbit_eV_per_atom": -0.362, "band_gap_with_spin_orbit_eV": 2.54, "least_direct_gap_with_spin_orbit_eV": 2.54, "covalent_groups_of_non_metals_per_formula_unit": {"C2F4I2": 1, "C8H12N2O2": 1}, "dimensions_of_bonding": 0, "is_polar": false, "nearest_neighbours_Å": {"C–H": 1.08, "O–N": 1.29, "C–F": 1.35, "C–N": 1.37, "C–I": 2.19}, "neighbours": {"C1": "2 F at 1.35 Å (108° apart), 1 C at 1.53 Å and 1 I at 2.19 Å", "C2 and C3": "3 H at 1.08 to 1.09 Å and 1 C at 1.48 Å", "C4 and C5": "1 N at 1.37 Å and 2 C at 1.38 to 1.48 Å", "H1, H2, H3, H4, H5 and H6": "1 C at 1.08 to 1.09 Å", "O": "1 N at 1.29 Å", "N": "1 O at 1.29 Å and 2 C at 1.37 Å", "I": "1 C at 2.19 Å", "F1 and F2": "1 C at 1.35 Å"}, "lowest_mixture_of_other_formulas": [{"formula": "NH4HF2", "space_group": "Pmna", "share_of_atoms": 0.4, "formation_energy_eV_per_atom": -1.183, "structure_is_from": "the Materials Project"}, {"formula": "C", "share_of_atoms": 0.294}, {"formula": "(H3O)F", "space_group": "Pnma", "share_of_atoms": 0.125, "formation_energy_eV_per_atom": -1.363, "structure_is_from": "the Materials Project"}, {"formula": "NH4I3", "space_group": "Pnma", "share_of_atoms": 0.1, "formation_energy_eV_per_atom": -0.387, "structure_is_from": "the Materials Project"}, {"formula": "CO2", "space_group": "Pa-3", "share_of_atoms": 0.056, "formation_energy_eV_per_atom": -1.384, "structure_is_from": "the Materials Project"}, {"formula": "I2", "share_of_atoms": 0.025}], "energy_above_that_mixture_meV_per_atom": 398}, "measured": ["Measured at 120 K: a = 8.628 Å, b = 12.005 Å, c = 8.347 Å and β = 118.08° (Chemical communications (Cambridge, England), 2015; COD 7116251). The relaxed volume is 4.5% smaller. In the measured cell, the relaxed fractional coordinates put every atom but H within 0.15 Å of its measured place, and every H within 0.29 Å. A measured place of H is often rough, above all where it was found with X-rays, which hardly see H and put it too near the atom that it is bonded to."], "notes_on_the_results": {"notes": ["The strongest bonds, judged by their lengths, form separate C₈H₁₂O₂N₂ and C₂I₂F₄ groups, and the shortest contact between those is H–O at 2.38 Å. That joins two of one kind of part, and not parts of different kinds. Between atoms other than H it is O–I at 2.75 Å.", "No moments survive from a start with parallel spins.", "The band gap is direct, at Γ."]}, "run_times": {"relaxation_and_ground_state": ["The learned potential PET-MAD, first guess at the structure, which DFT may not use (64 atoms): 31 s on 4 vCPUs (Intel Xeon).", "r²SCAN+rVV10 single point, 2 runs (64 atoms): 7 s (12 k-points) and 13 s (16 k-points, spin-polarised) on 16 vCPUs.", "r²SCAN+rVV10 relaxation, 3 runs (64 atoms): from 18 s (20 k-points, 2 steps) to 74 s (16 k-points, 12 steps) on 16 vCPUs (Intel Xeon), summing to 2.1 min.", "r²SCAN+rVV10 single point with band energies, 4 runs (64 atoms, 20 k-points): from 15 s (bands at 8 k-points) to 41 s (bands at 68 k-points) on 16 vCPUs (Intel Xeon), summing to 2.0 min.", "r²SCAN+rVV10+SOC single point with band energies (64 atoms, 12 k-points, bands at 11 k-points): 58 s on 16 vCPUs (Intel Xeon).", "Together these used 88 vCPU-minutes."]}}